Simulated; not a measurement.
{"material": "amorphous La₀.₅Sc₀.₅O₀.₉₁N₀.₃₉ on GaN", "family": "amorphous insulators on GaN and silicon carbide", "design": {"channel": "GaN", "host": "La", "guest": "Sc", "share": 0.5, "nitrogen": 0.3}, "what": "one periodic stack of amorphous La₀.₅Sc₀.₅O₀.₉₁N₀.₃₉ and GaN(0001), with two interfaces", "formula": "Ga120La23Sc23H18N140O48", "method": "Quenched from the melt with the learned potential PET-MAD, and partly relaxed in r²SCAN with the channel's inner planes held. The barriers use this stack's line-up, HSE06 edges for the channel, and dielectric-dependent PBE0 edges for the vibrating glass. The channel is two mirrored halves, whose backs are capped with hydrogen and face each other across a gap.", "check_against_measurements": {"summary": "Barriers for holes were compared with 18 photoemission values from three groups, mostly of simple oxides on GaN. A change of insulator within one group's values was 0.63 eV off, against 1.03 eV for predicting no change, but among the metal oxides alone it was hardly better than predicting no change. Barriers for electrons failed the same check (1.6 eV off, no better than no change), and oxynitrides, the interface's own dipole and the other properties are unchecked.", "properties": {"barrier for holes": {"bar": "missed, with an error in a change of 0.63 eV, where 0.5 was allowed and predicting no change gives 1.03", "least_change_taken_as_resolved": "0.65 eV"}}, "failed": {"barrier for electrons": "an error in a change of 1.63 eV, against a bar of 0.50 and 1.60 for predicting no change"}}, "known_limit": "Against 12 measured cases on GaN and SiC, ten of this method's conduction edges were within about 0.8 eV, as often high as low. MgO's was about 3 eV too low, and that of an oxide of Al and Ti 1.5 eV too high. So a change in the barrier for electrons between insulators was no better than predicting none.", "caveats": ["By our own rule, a cell is partly crystallised if its cations' strongest Bragg peak is over half a perfect crystal's. Glassy ones have 0.15 to 0.4 of it, and some lie between.", "The hybrid's gaps of these glasses can miss those of real films by about 2 eV either way. Silica's is 9.9 eV against a measured 8.9 (Afanas'ev and Stesmans, 2000), and MgO's barriers on GaN are 2.3 eV for holes and 0.1 for electrons, against a measured 1.2 and 2.8 (Supardan and colleagues, 2019)."], "against_photoemission": "This very pair wasn't compared. In the check's La₂O₃ on GaN, the barrier for holes is 0.97 eV below one group's measured value. Nitrogen moves the valence edge, and this design may miss by another amount.", "quench_ps": 13.8, "partly_crystallised": false, "strongest_bragg_peak_of_the_cations": 0.173, "barriers_ev": {"electrons": 1.126, "holes": -0.676}, "r2scan_gap_at_one_k_point_ev": 1.262, "largest_force_left_ev_angstrom": 0.051, "structure_from_learned_potential": {"lattice_angstrom": [[9.567, 5.524, 0.0], [-9.567, 5.524, 0.0], [0.0, 0.0, 48.627]], "sites_fractional": [["Ga", 0.9855, 0.4855, 0.5786], ["Ga", 0.1629, 0.8342, 0.5755], ["Ga", 0.9936, 0.9981, 0.5675], ["Ga", 0.1679, 0.3337, 0.5812], ["Ga", 0.3282, 0.6795, 0.5785], ["Ga", 0.3361, 0.159, 0.5815], ["Ga", 0.5063, 0.4985, 0.58], ["Ga", 0.6616, 0.8285, 0.5782], ["Ga", 0.5119, 0.006, 0.5784], ["Ga", 0.6768, 0.336, 0.5677], ["Ga", 0.8343, 0.6675, 0.5762], ["Ga", 0.8447, 0.1642, 0.5793], ["N", 0.1548, 0.6607, 0.5645], ["N", 0.3393, 0.9989, 0.5646], ["N", 0.1703, 0.1649, 0.5657], ["N", 0.3376, 0.5057, 0.5677], ["N", 0.5002, 0.8362, 0.5642], ["N", 0.5003, 0.3284, 0.5652], ["N", 0.6652, 0.6643, 0.5644], ["N", 0.8242, 0.9919, 0.5617], ["N", 0.6774, 0.1676, 0.5637], ["N", 0.8359, 0.5061, 0.561], ["N", 0.9981, 0.833, 0.5617], ["N", 0.0054, 0.3312, 0.5637], ["Ga", 0.165, 0.6649, 0.5241], ["Ga", 0.3348, 0.0004, 0.5243], ["Ga", 0.17, 0.1698, 0.5237], ["Ga", 0.3337, 0.5013, 0.5255], ["Ga", 0.4997, 0.8333, 0.524], ["Ga", 0.4976, 0.3331, 0.5235], ["Ga", 0.6661, 0.6665, 0.5241], ["Ga", 0.8295, 0.999, 0.5221], ["Ga", 0.6678, 0.1637, 0.5229], ["Ga", 0.8365, 0.5029, 0.5216], ["Ga", 0.9999, 0.8313, 0.5218], ["Ga", 0.001, 0.3332, 0.5243], ["N", 0.0, 0.5, 0.5104], ["N", 0.1667, 0.8333, 0.5104], ["N", 0.0, 0.0, 0.5104], ["N", 0.1667, 0.3333, 0.5104], ["N", 0.3333, 0.6667, 0.5104], ["N", 0.3333, 0.1667, 0.5104], ["N", 0.5, 0.5, 0.5104], ["N", 0.6667, 0.8333, 0.5104], ["N", 0.5, 0.0, 0.5104], ["N", 0.6667, 0.3333, 0.5104], ["N", 0.8333, 0.6667, 0.5104], ["N", 0.8333, 0.1667, 0.5104], ["Ga", 0.0, 0.5, 0.4702], ["Ga", 0.1667, 0.8333, 0.4702], ["Ga", 0.0, 0.0, 0.4702], ["Ga", 0.1667, 0.3333, 0.4702], ["Ga", 0.3333, 0.6667, 0.4702], ["Ga", 0.3333, 0.1667, 0.4702], ["Ga", 0.5, 0.5, 0.4702], ["Ga", 0.6667, 0.8333, 0.4702], ["Ga", 0.5, 0.0, 0.4702], ["Ga", 0.6667, 0.3333, 0.4702], ["Ga", 0.8333, 0.6667, 0.4702], ["Ga", 0.8333, 0.1667, 0.4702], ["N", 0.1667, 0.6667, 0.457], ["N", 0.3333, 1.0, 0.457], ["N", 0.1667, 0.1667, 0.457], ["N", 0.3333, 0.5, 0.457], ["N", 0.5, 0.8333, 0.457], ["N", 0.5, 0.3333, 0.457], ["N", 0.6667, 0.6667, 0.457], ["N", 0.8333, 1.0, 0.457], ["N", 0.6667, 0.1667, 0.457], ["N", 0.8333, 0.5, 0.457], ["N", 0.0, 0.8333, 0.457], ["N", 1.0, 0.3333, 0.457], ["Ga", 0.1667, 0.6667, 0.4168], ["Ga", 0.3333, 1.0, 0.4168], ["Ga", 0.1667, 0.1667, 0.4168], ["Ga", 0.3333, 0.5, 0.4168], ["Ga", 0.5, 0.8333, 0.4168], ["Ga", 0.5, 0.3333, 0.4168], ["Ga", 0.6667, 0.6667, 0.4168], ["Ga", 0.8333, 1.0, 0.4168], ["Ga", 0.6667, 0.1667, 0.4168], ["Ga", 0.8333, 0.5, 0.4168], ["Ga", 0.0, 0.8333, 0.4168], ["Ga", 1.0, 0.3333, 0.4168], ["N", 0.0, 0.5, 0.4036], ["N", 0.1667, 0.8333, 0.4036], ["N", 0.0, 0.0, 0.4036], ["N", 0.1667, 0.3333, 0.4036], ["N", 0.3333, 0.6667, 0.4036], ["N", 0.3333, 0.1667, 0.4036], ["N", 0.5, 0.5, 0.4036], ["N", 0.6667, 0.8333, 0.4036], ["N", 0.5, 0.0, 0.4036], ["N", 0.6667, 0.3333, 0.4036], ["N", 0.8333, 0.6667, 0.4036], ["N", 0.8333, 0.1667, 0.4036], ["Ga", 0.0, 0.5, 0.3634], ["Ga", 0.1667, 0.8333, 0.3634], ["Ga", 0.0, 0.0, 0.3634], ["Ga", 0.1667, 0.3333, 0.3634], ["Ga", 0.3333, 0.6667, 0.3634], ["Ga", 0.3333, 0.1667, 0.3634], ["Ga", 0.5, 0.5, 0.3634], ["Ga", 0.6667, 0.8333, 0.3634], ["Ga", 0.5, 0.0, 0.3634], ["Ga", 0.6667, 0.3333, 0.3634], ["Ga", 0.8333, 0.6667, 0.3634], ["Ga", 0.8333, 0.1667, 0.3634], ["N", 0.1667, 0.6667, 0.3502], ["N", 0.3333, 1.0, 0.3502], ["N", 0.1667, 0.1667, 0.3502], ["N", 0.3333, 0.5, 0.3502], ["N", 0.5, 0.8333, 0.3502], ["N", 0.5, 0.3333, 0.3502], ["N", 0.6667, 0.6667, 0.3502], ["N", 0.8333, 1.0, 0.3502], ["N", 0.6667, 0.1667, 0.3502], ["N", 0.8333, 0.5, 0.3502], ["N", 0.0, 0.8333, 0.3502], ["N", 1.0, 0.3333, 0.3502], ["H", 0.3333, 1.0, 0.3292], ["H", 0.1667, 0.1667, 0.3292], ["H", 0.3333, 0.5, 0.3292], ["H", 0.5, 0.8333, 0.3292], ["H", 0.6667, 0.6667, 0.3292], ["H", 0.6667, 0.1667, 0.3292], ["H", 0.8333, 0.5, 0.3292], ["H", 0.0, 0.8333, 0.3292], ["H", 1.0, 0.3333, 0.3292], ["Ga", 0.9891, 0.495, 0.9966], ["Ga", 0.1708, 0.8337, 0.9981], ["Ga", 0.0015, 0.0055, 0.9991], ["Ga", 0.1603, 0.3372, 0.9963], ["Ga", 0.3395, 0.6667, 0.0004], ["Ga", 0.3295, 0.1777, 0.0002], ["Ga", 0.4971, 0.4979, 0.0095], ["Ga", 0.6687, 0.8425, 0.0019], ["Ga", 0.5007, 0.0038, 0.0085], ["Ga", 0.6595, 0.3265, 0.997], ["Ga", 0.8248, 0.6584, 0.9957], ["Ga", 0.8326, 0.1672, 0.0023], ["N", 0.1663, 0.6641, 0.011], ["N", 0.3323, 0.0063, 0.0122], ["N", 0.1624, 0.1716, 0.0131], ["N", 0.3285, 0.4966, 0.014], ["N", 0.4996, 0.8359, 0.0148], ["N", 0.4993, 0.3322, 0.0145], ["N", 0.6644, 0.6699, 0.0128], ["N", 0.8366, 0.0017, 0.0144], ["N", 0.6673, 0.1686, 0.0149], ["N", 0.8258, 0.4968, 0.0123], ["N", 0.9986, 0.8318, 0.0098], ["N", 0.9978, 0.3367, 0.0133], ["Ga", 0.1651, 0.6652, 0.0522], ["Ga", 0.3306, 0.0003, 0.054], ["Ga", 0.1653, 0.1679, 0.053], ["Ga", 0.3296, 0.4985, 0.0544], ["Ga", 0.4998, 0.8318, 0.055], ["Ga", 0.5008, 0.3308, 0.0546], ["Ga", 0.6697, 0.669, 0.0541], ["Ga", 0.835, 0.0011, 0.0541], ["Ga", 0.6693, 0.1696, 0.0548], ["Ga", 0.8329, 0.4996, 0.0522], ["Ga", 0.9992, 0.8328, 0.0519], ["Ga", 0.0008, 0.3351, 0.053], ["N", 0.0, 0.5, 0.0666], ["N", 0.1667, 0.8333, 0.0666], ["N", 0.0, 0.0, 0.0666], ["N", 0.1667, 0.3333, 0.0666], ["N", 0.3333, 0.6667, 0.0666], ["N", 0.3333, 0.1667, 0.0666], ["N", 0.5, 0.5, 0.0666], ["N", 0.6667, 0.8333, 0.0666], ["N", 0.5, 0.0, 0.0666], ["N", 0.6667, 0.3333, 0.0666], ["N", 0.8333, 0.6667, 0.0666], ["N", 0.8333, 0.1667, 0.0666], ["Ga", 0.0, 0.5, 0.1068], ["Ga", 0.1667, 0.8333, 0.1068], ["Ga", 0.0, 0.0, 0.1068], ["Ga", 0.1667, 0.3333, 0.1068], ["Ga", 0.3333, 0.6667, 0.1068], ["Ga", 0.3333, 0.1667, 0.1068], ["Ga", 0.5, 0.5, 0.1068], ["Ga", 0.6667, 0.8333, 0.1068], ["Ga", 0.5, 0.0, 0.1068], ["Ga", 0.6667, 0.3333, 0.1068], ["Ga", 0.8333, 0.6667, 0.1068], ["Ga", 0.8333, 0.1667, 0.1068], ["N", 0.1667, 0.6667, 0.12], ["N", 0.3333, 1.0, 0.12], ["N", 0.1667, 0.1667, 0.12], ["N", 0.3333, 0.5, 0.12], ["N", 0.5, 0.8333, 0.12], ["N", 0.5, 0.3333, 0.12], ["N", 0.6667, 0.6667, 0.12], ["N", 0.8333, 1.0, 0.12], ["N", 0.6667, 0.1667, 0.12], ["N", 0.8333, 0.5, 0.12], ["N", 0.0, 0.8333, 0.12], ["N", 1.0, 0.3333, 0.12], ["Ga", 0.1667, 0.6667, 0.1602], ["Ga", 0.3333, 1.0, 0.1602], ["Ga", 0.1667, 0.1667, 0.1602], ["Ga", 0.3333, 0.5, 0.1602], ["Ga", 0.5, 0.8333, 0.1602], ["Ga", 0.5, 0.3333, 0.1602], ["Ga", 0.6667, 0.6667, 0.1602], ["Ga", 0.8333, 1.0, 0.1602], ["Ga", 0.6667, 0.1667, 0.1602], ["Ga", 0.8333, 0.5, 0.1602], ["Ga", 0.0, 0.8333, 0.1602], ["Ga", 1.0, 0.3333, 0.1602], ["N", 0.0, 0.5, 0.1734], ["N", 0.1667, 0.8333, 0.1734], ["N", 0.0, 0.0, 0.1734], ["N", 0.1667, 0.3333, 0.1734], ["N", 0.3333, 0.6667, 0.1734], ["N", 0.3333, 0.1667, 0.1734], ["N", 0.5, 0.5, 0.1734], ["N", 0.6667, 0.8333, 0.1734], ["N", 0.5, 0.0, 0.1734], ["N", 0.6667, 0.3333, 0.1734], ["N", 0.8333, 0.6667, 0.1734], ["N", 0.8333, 0.1667, 0.1734], ["Ga", 0.0, 0.5, 0.2136], ["Ga", 0.1667, 0.8333, 0.2136], ["Ga", 0.0, 0.0, 0.2136], ["Ga", 0.1667, 0.3333, 0.2136], ["Ga", 0.3333, 0.6667, 0.2136], ["Ga", 0.3333, 0.1667, 0.2136], ["Ga", 0.5, 0.5, 0.2136], ["Ga", 0.6667, 0.8333, 0.2136], ["Ga", 0.5, 0.0, 0.2136], ["Ga", 0.6667, 0.3333, 0.2136], ["Ga", 0.8333, 0.6667, 0.2136], ["Ga", 0.8333, 0.1667, 0.2136], ["N", 0.1667, 0.6667, 0.2268], ["N", 0.3333, 1.0, 0.2268], ["N", 0.1667, 0.1667, 0.2268], ["N", 0.3333, 0.5, 0.2268], ["N", 0.5, 0.8333, 0.2268], ["N", 0.5, 0.3333, 0.2268], ["N", 0.6667, 0.6667, 0.2268], ["N", 0.8333, 1.0, 0.2268], ["N", 0.6667, 0.1667, 0.2268], ["N", 0.8333, 0.5, 0.2268], ["N", 0.0, 0.8333, 0.2268], ["N", 1.0, 0.3333, 0.2268], ["H", 0.3333, 1.0, 0.2478], ["H", 0.1667, 0.1667, 0.2478], ["H", 0.3333, 0.5, 0.2478], ["H", 0.5, 0.8333, 0.2478], ["H", 0.6667, 0.6667, 0.2478], ["H", 0.6667, 0.1667, 0.2478], ["H", 0.8333, 0.5, 0.2478], ["H", 0.0, 0.8333, 0.2478], ["H", 1.0, 0.3333, 0.2478], ["La", 0.0488, 0.4099, 0.7032], ["O", 0.1477, 0.8601, 0.6126], ["Sc", 0.426, 0.4736, 0.8245], ["O", 0.5316, 0.4871, 0.6181], ["O", 0.5368, 0.2198, 0.8433], ["La", 0.6329, 0.6441, 0.7155], ["La", 0.4185, 0.0826, 0.9404], ["O", 0.3897, 0.6715, 0.9643], ["O", 0.8179, 0.8508, 0.915], ["O", 0.5449, 0.0429, 0.6169], ["O", 0.9543, 0.1381, 0.847], ["O", 0.3125, 0.7216, 0.6155], ["Sc", 0.3642, 0.5296, 0.8809], ["O", 0.1686, 0.0468, 0.8381], ["O", 0.3611, 0.5731, 0.7871], ["Sc", 0.1085, 0.1844, 0.8198], ["Sc", 0.6895, 0.1668, 0.6918], ["O", 0.5497, 0.6205, 0.8994], ["O", 0.1536, 0.2791, 0.7164], ["O", 0.3122, 0.1401, 0.7416], ["O", 0.8209, 0.1509, 0.9647], ["O", 0.8551, 0.6778, 0.6133], ["Sc", 0.9593, 0.3068, 0.9429], ["Sc", 0.6304, 0.9267, 0.7448], ["N", 0.1466, 0.6771, 0.7815], ["La", 0.7251, 0.7018, 0.6454], ["O", 0.4962, 0.7192, 0.7352], ["Sc", 0.3172, 0.6922, 0.7585], ["O", 0.5687, 0.2513, 0.6761], ["N", 0.8802, 0.4159, 0.7354], ["O", 0.1253, 0.0569, 0.6783], ["La", 0.5822, 0.6492, 0.9448], ["Sc", 0.053, 0.292, 0.8755], ["La", 0.5803, 0.2903, 0.6306], ["O", 0.9073, 0.6486, 0.85], ["La", 0.6889, 0.5537, 0.8753], ["O", 0.2126, 0.0697, 0.914], ["Sc", 0.1636, 0.8864, 0.8174], ["N", 0.6099, 0.9338, 0.8578], ["N", 0.683, 0.3368, 0.7855], ["La", 0.6734, 0.1837, 0.8743], ["N", 0.3467, 0.1443, 0.6209], ["La", 0.3643, 0.2327, 0.6996], ["N", 0.8138, 0.6308, 0.756], ["N", 0.9661, 0.4854, 0.9573], ["La", 0.8391, 0.2422, 0.7712], ["O", 0.6432, 0.8171, 0.6161], ["O", 0.6793, 0.8606, 0.9642], ["La", 0.3854, 0.7805, 0.6923], ["La", 0.9282, 0.0619, 0.6994], ["La", 0.8204, 0.9517, 0.8737], ["N", 0.8789, 0.1212, 0.6146], ["La", 0.2841, 0.3434, 0.7588], ["O", 0.0067, 0.0268, 0.9598], ["Sc", 0.0617, 0.6435, 0.8705], ["O", 0.309, 0.6735, 0.8959], ["O", 0.1945, 0.6244, 0.7255], ["N", 0.8972, 0.1572, 0.9061], ["O", 0.3687, 0.3021, 0.8013], ["N", 0.8692, 0.2217, 0.6721], ["La", 0.0056, 0.8279, 0.9354], ["O", 0.4186, 0.9009, 0.7415], ["La", 0.3296, 0.1658, 0.872], ["Sc", 0.3349, 0.939, 0.6312], ["La", 0.3462, 0.5452, 0.6361], ["O", 0.0322, 0.4524, 0.8621], ["Sc", 0.1862, 0.213, 0.9374], ["O", 0.2101, 0.849, 0.9602], ["Sc", 0.0203, 0.6315, 0.7462], ["O", 0.3856, 0.6271, 0.8426], ["O", 0.3218, 0.2033, 0.9629], ["N", 0.9057, 0.4296, 0.6143], ["Sc", 0.9795, 0.3165, 0.6349], ["O", 0.5, 0.636, 0.6745], ["N", 0.1492, 0.3544, 0.9581], ["O", 0.1365, 0.5083, 0.6602], ["O", 0.7516, 0.1127, 0.7276], ["O", 0.6728, 0.9825, 0.7828], ["N", 0.0732, 0.2903, 0.7878], ["Sc", 0.7722, 0.4508, 0.9417], ["O", 0.2262, 0.3426, 0.8998], ["Sc", 0.4903, 0.2104, 0.804], ["N", 0.7873, 0.6374, 0.9574], ["Sc", 0.9294, 0.8416, 0.7565], ["O", 0.589, 0.9748, 0.6765], ["La", 0.1588, 0.5163, 0.8153], ["O", 0.6365, 0.6325, 0.8233], ["N", 0.1708, 0.3228, 0.6203], ["La", 0.8123, 0.5965, 0.8047], ["Sc", 0.8316, 0.0055, 0.9412], ["O", 0.0424, 0.6816, 0.9084], ["N", 0.2483, 0.8559, 0.6689], ["O", 0.2267, 0.7986, 0.8488], ["O", 0.2134, 0.3535, 0.8424], ["La", 0.1999, 0.6367, 0.9392], ["La", 0.0341, 0.6475, 0.6385], ["O", 0.332, 0.0082, 0.7945], ["Sc", 0.2789, 0.9579, 0.7541], ["N", 0.6176, 0.279, 0.9601], ["La", 0.5694, 0.8091, 0.8169], ["O", 0.8361, 0.9344, 0.6601], ["Sc", 0.4045, 0.8548, 0.8738], ["N", 0.0863, 0.8448, 0.7331], ["O", 0.9855, 0.848, 0.7965], ["N", 0.5157, 0.4191, 0.728], ["N", 0.4577, 0.0431, 0.8933], ["O", 0.7985, 0.8873, 0.7339], ["La", 0.0981, 0.0861, 0.6311], ["O", 0.4628, 0.4201, 0.8617], ["Sc", 0.0914, 0.8625, 0.6902], ["Sc", 0.6959, 0.4199, 0.7465], ["Sc", 0.715, 0.0009, 0.6393], ["O", 0.916, 0.7072, 0.6734], ["O", 0.7154, 0.3987, 0.9005]]}, "structure_after_r2scan": {"lattice_angstrom": [[9.567, 5.524, 0.0], [-9.567, 5.524, 0.0], [0.0, 0.0, 48.627]], "sites_fractional": [["Ga", 0.9863, 0.4843, 0.5785], ["Ga", 0.1645, 0.8348, 0.5758], ["Ga", 0.993, 0.0005, 0.5691], ["Ga", 0.1697, 0.3328, 0.5814], ["Ga", 0.3296, 0.6794, 0.5783], ["Ga", 0.3393, 0.1592, 0.5814], ["Ga", 0.5085, 0.4988, 0.5801], ["Ga", 0.6628, 0.8285, 0.5782], ["Ga", 0.5134, 0.0056, 0.5783], ["Ga", 0.6812, 0.3377, 0.5692], ["Ga", 0.8363, 0.6683, 0.5764], ["Ga", 0.8451, 0.1635, 0.5792], ["N", 0.1563, 0.6614, 0.5645], ["N", 0.3407, 0.9983, 0.5644], ["N", 0.1719, 0.1649, 0.5657], ["N", 0.3394, 0.5062, 0.5676], ["N", 0.5013, 0.8358, 0.564], ["N", 0.5036, 0.3293, 0.5652], ["N", 0.667, 0.6646, 0.5643], ["N", 0.8237, 0.9912, 0.5614], ["N", 0.6783, 0.1682, 0.5636], ["N", 0.8381, 0.5073, 0.561], ["N", 0.9999, 0.8359, 0.5622], ["N", 0.007, 0.3306, 0.5636], ["Ga", 0.1648, 0.6649, 0.5243], ["Ga", 0.335, 0.0003, 0.5244], ["Ga", 0.1697, 0.1693, 0.5241], ["Ga", 0.334, 0.5013, 0.5258], ["Ga", 0.5, 0.8335, 0.5241], ["Ga", 0.4986, 0.3331, 0.524], ["Ga", 0.6663, 0.6666, 0.5243], ["Ga", 0.8298, 0.9988, 0.5223], ["Ga", 0.668, 0.1643, 0.5232], ["Ga", 0.8362, 0.5028, 0.5219], ["Ga", 0.9999, 0.8322, 0.5225], ["Ga", 0.0013, 0.3331, 0.5243], ["N", 0.0, 0.5, 0.5104], ["N", 0.1667, 0.8333, 0.5104], ["N", 0.0, 0.0, 0.5104], ["N", 0.1667, 0.3333, 0.5104], ["N", 0.3333, 0.6667, 0.5104], ["N", 0.3333, 0.1667, 0.5104], ["N", 0.5, 0.5, 0.5104], ["N", 0.6667, 0.8333, 0.5104], ["N", 0.5, 0.0, 0.5104], ["N", 0.6667, 0.3333, 0.5104], ["N", 0.8333, 0.6667, 0.5104], ["N", 0.8333, 0.1667, 0.5104], ["Ga", 0.0, 0.5, 0.4702], ["Ga", 0.1667, 0.8333, 0.4702], ["Ga", 0.0, 0.0, 0.4702], ["Ga", 0.1667, 0.3333, 0.4702], ["Ga", 0.3333, 0.6667, 0.4702], ["Ga", 0.3333, 0.1667, 0.4702], ["Ga", 0.5, 0.5, 0.4702], ["Ga", 0.6667, 0.8333, 0.4702], ["Ga", 0.5, 0.0, 0.4702], ["Ga", 0.6667, 0.3333, 0.4702], ["Ga", 0.8333, 0.6667, 0.4702], ["Ga", 0.8333, 0.1667, 0.4702], ["N", 0.1667, 0.6667, 0.457], ["N", 0.3333, 1.0, 0.457], ["N", 0.1667, 0.1667, 0.457], ["N", 0.3333, 0.5, 0.457], ["N", 0.5, 0.8333, 0.457], ["N", 0.5, 0.3333, 0.457], ["N", 0.6667, 0.6667, 0.457], ["N", 0.8333, 1.0, 0.457], ["N", 0.6667, 0.1667, 0.457], ["N", 0.8333, 0.5, 0.457], ["N", 0.0, 0.8333, 0.457], ["N", 1.0, 0.3333, 0.457], ["Ga", 0.1667, 0.6667, 0.4168], ["Ga", 0.3333, 1.0, 0.4168], ["Ga", 0.1667, 0.1667, 0.4168], ["Ga", 0.3333, 0.5, 0.4168], ["Ga", 0.5, 0.8333, 0.4168], ["Ga", 0.5, 0.3333, 0.4168], ["Ga", 0.6667, 0.6667, 0.4168], ["Ga", 0.8333, 1.0, 0.4168], ["Ga", 0.6667, 0.1667, 0.4168], ["Ga", 0.8333, 0.5, 0.4168], ["Ga", 0.0, 0.8333, 0.4168], ["Ga", 1.0, 0.3333, 0.4168], ["N", 0.0, 0.5, 0.4036], ["N", 0.1667, 0.8333, 0.4036], ["N", 0.0, 0.0, 0.4036], ["N", 0.1667, 0.3333, 0.4036], ["N", 0.3333, 0.6667, 0.4036], ["N", 0.3333, 0.1667, 0.4036], ["N", 0.5, 0.5, 0.4036], ["N", 0.6667, 0.8333, 0.4036], ["N", 0.5, 0.0, 0.4036], ["N", 0.6667, 0.3333, 0.4036], ["N", 0.8333, 0.6667, 0.4036], ["N", 0.8333, 0.1667, 0.4036], ["Ga", 0.0, 0.5, 0.3634], ["Ga", 0.1667, 0.8333, 0.3634], ["Ga", 0.0, 0.0, 0.3634], ["Ga", 0.1667, 0.3333, 0.3634], ["Ga", 0.3333, 0.6667, 0.3634], ["Ga", 0.3333, 0.1667, 0.3634], ["Ga", 0.5, 0.5, 0.3634], ["Ga", 0.6667, 0.8333, 0.3634], ["Ga", 0.5, 0.0, 0.3634], ["Ga", 0.6667, 0.3333, 0.3634], ["Ga", 0.8333, 0.6667, 0.3634], ["Ga", 0.8333, 0.1667, 0.3634], ["N", 0.1667, 0.6667, 0.3502], ["N", 0.3333, 1.0, 0.3502], ["N", 0.1667, 0.1667, 0.3502], ["N", 0.3333, 0.5, 0.3502], ["N", 0.5, 0.8333, 0.3502], ["N", 0.5, 0.3333, 0.3502], ["N", 0.6667, 0.6667, 0.3502], ["N", 0.8333, 1.0, 0.3502], ["N", 0.6667, 0.1667, 0.3502], ["N", 0.8333, 0.5, 0.3502], ["N", 0.0, 0.8333, 0.3502], ["N", 1.0, 0.3333, 0.3502], ["H", 0.3333, 1.0, 0.3292], ["H", 0.1667, 0.1667, 0.3292], ["H", 0.3333, 0.5, 0.3292], ["H", 0.5, 0.8333, 0.3292], ["H", 0.6667, 0.6667, 0.3292], ["H", 0.6667, 0.1667, 0.3292], ["H", 0.8333, 0.5, 0.3292], ["H", 0.0, 0.8333, 0.3292], ["H", 1.0, 0.3333, 0.3292], ["Ga", 0.9878, 0.4942, 0.9961], ["Ga", 0.1704, 0.8327, 0.9983], ["Ga", 0.0012, 0.0045, 0.9987], ["Ga", 0.1595, 0.3366, 0.9958], ["Ga", 0.3399, 0.6663, 0.0004], ["Ga", 0.3298, 0.1778, 0.9993], ["Ga", 0.4976, 0.4994, 0.008], ["Ga", 0.6674, 0.8425, 0.001], ["Ga", 0.5022, 0.0057, 0.0074], ["Ga", 0.6572, 0.323, 0.9977], ["Ga", 0.8211, 0.6565, 0.9955], ["Ga", 0.8338, 0.1678, 0.002], ["N", 0.1665, 0.6637, 0.0111], ["N", 0.3326, 0.0066, 0.0122], ["N", 0.1625, 0.1708, 0.0128], ["N", 0.3283, 0.4957, 0.0139], ["N", 0.4993, 0.8369, 0.0146], ["N", 0.4979, 0.3331, 0.0144], ["N", 0.6639, 0.6713, 0.013], ["N", 0.8365, 0.0012, 0.0141], ["N", 0.6689, 0.1677, 0.0154], ["N", 0.8247, 0.496, 0.0123], ["N", 0.9979, 0.8307, 0.0098], ["N", 0.9983, 0.3372, 0.0133], ["Ga", 0.1649, 0.6649, 0.052], ["Ga", 0.3309, 0.0007, 0.0536], ["Ga", 0.1652, 0.1679, 0.0526], ["Ga", 0.3297, 0.4981, 0.054], ["Ga", 0.4999, 0.8323, 0.0545], ["Ga", 0.5004, 0.3314, 0.0542], ["Ga", 0.6692, 0.669, 0.0537], ["Ga", 0.835, 0.001, 0.0536], ["Ga", 0.6693, 0.1691, 0.0547], ["Ga", 0.8329, 0.4996, 0.052], ["Ga", 0.9989, 0.8326, 0.0515], ["Ga", 0.0009, 0.3353, 0.0527], ["N", 0.0, 0.5, 0.0666], ["N", 0.1667, 0.8333, 0.0666], ["N", 0.0, 0.0, 0.0666], ["N", 0.1667, 0.3333, 0.0666], ["N", 0.3333, 0.6667, 0.0666], ["N", 0.3333, 0.1667, 0.0666], ["N", 0.5, 0.5, 0.0666], ["N", 0.6667, 0.8333, 0.0666], ["N", 0.5, 0.0, 0.0666], ["N", 0.6667, 0.3333, 0.0666], ["N", 0.8333, 0.6667, 0.0666], ["N", 0.8333, 0.1667, 0.0666], ["Ga", 0.0, 0.5, 0.1068], ["Ga", 0.1667, 0.8333, 0.1068], ["Ga", 0.0, 0.0, 0.1068], ["Ga", 0.1667, 0.3333, 0.1068], ["Ga", 0.3333, 0.6667, 0.1068], ["Ga", 0.3333, 0.1667, 0.1068], ["Ga", 0.5, 0.5, 0.1068], ["Ga", 0.6667, 0.8333, 0.1068], ["Ga", 0.5, 0.0, 0.1068], ["Ga", 0.6667, 0.3333, 0.1068], ["Ga", 0.8333, 0.6667, 0.1068], ["Ga", 0.8333, 0.1667, 0.1068], ["N", 0.1667, 0.6667, 0.12], ["N", 0.3333, 1.0, 0.12], ["N", 0.1667, 0.1667, 0.12], ["N", 0.3333, 0.5, 0.12], ["N", 0.5, 0.8333, 0.12], ["N", 0.5, 0.3333, 0.12], ["N", 0.6667, 0.6667, 0.12], ["N", 0.8333, 1.0, 0.12], ["N", 0.6667, 0.1667, 0.12], ["N", 0.8333, 0.5, 0.12], ["N", 0.0, 0.8333, 0.12], ["N", 1.0, 0.3333, 0.12], ["Ga", 0.1667, 0.6667, 0.1602], ["Ga", 0.3333, 1.0, 0.1602], ["Ga", 0.1667, 0.1667, 0.1602], ["Ga", 0.3333, 0.5, 0.1602], ["Ga", 0.5, 0.8333, 0.1602], ["Ga", 0.5, 0.3333, 0.1602], ["Ga", 0.6667, 0.6667, 0.1602], ["Ga", 0.8333, 1.0, 0.1602], ["Ga", 0.6667, 0.1667, 0.1602], ["Ga", 0.8333, 0.5, 0.1602], ["Ga", 0.0, 0.8333, 0.1602], ["Ga", 1.0, 0.3333, 0.1602], ["N", 0.0, 0.5, 0.1734], ["N", 0.1667, 0.8333, 0.1734], ["N", 0.0, 0.0, 0.1734], ["N", 0.1667, 0.3333, 0.1734], ["N", 0.3333, 0.6667, 0.1734], ["N", 0.3333, 0.1667, 0.1734], ["N", 0.5, 0.5, 0.1734], ["N", 0.6667, 0.8333, 0.1734], ["N", 0.5, 0.0, 0.1734], ["N", 0.6667, 0.3333, 0.1734], ["N", 0.8333, 0.6667, 0.1734], ["N", 0.8333, 0.1667, 0.1734], ["Ga", 0.0, 0.5, 0.2136], ["Ga", 0.1667, 0.8333, 0.2136], ["Ga", 0.0, 0.0, 0.2136], ["Ga", 0.1667, 0.3333, 0.2136], ["Ga", 0.3333, 0.6667, 0.2136], ["Ga", 0.3333, 0.1667, 0.2136], ["Ga", 0.5, 0.5, 0.2136], ["Ga", 0.6667, 0.8333, 0.2136], ["Ga", 0.5, 0.0, 0.2136], ["Ga", 0.6667, 0.3333, 0.2136], ["Ga", 0.8333, 0.6667, 0.2136], ["Ga", 0.8333, 0.1667, 0.2136], ["N", 0.1667, 0.6667, 0.2268], ["N", 0.3333, 1.0, 0.2268], ["N", 0.1667, 0.1667, 0.2268], ["N", 0.3333, 0.5, 0.2268], ["N", 0.5, 0.8333, 0.2268], ["N", 0.5, 0.3333, 0.2268], ["N", 0.6667, 0.6667, 0.2268], ["N", 0.8333, 1.0, 0.2268], ["N", 0.6667, 0.1667, 0.2268], ["N", 0.8333, 0.5, 0.2268], ["N", 0.0, 0.8333, 0.2268], ["N", 1.0, 0.3333, 0.2268], ["H", 0.3333, 1.0, 0.2478], ["H", 0.1667, 0.1667, 0.2478], ["H", 0.3333, 0.5, 0.2478], ["H", 0.5, 0.8333, 0.2478], ["H", 0.6667, 0.6667, 0.2478], ["H", 0.6667, 0.1667, 0.2478], ["H", 0.8333, 0.5, 0.2478], ["H", 0.0, 0.8333, 0.2478], ["H", 1.0, 0.3333, 0.2478], ["La", 0.0441, 0.4082, 0.7034], ["O", 0.1524, 0.8593, 0.6129], ["Sc", 0.4181, 0.4682, 0.8231], ["O", 0.5334, 0.4877, 0.6179], ["O", 0.559, 0.2408, 0.8462], ["La", 0.6384, 0.6426, 0.7161], ["La", 0.409, 0.0714, 0.9398], ["O", 0.3902, 0.6668, 0.9647], ["O", 0.8104, 0.8467, 0.9166], ["O", 0.5489, 0.0394, 0.6164], ["O", 0.9621, 0.1123, 0.8481], ["O", 0.3152, 0.7211, 0.6152], ["Sc", 0.3671, 0.5153, 0.8805], ["O", 0.1877, 0.0406, 0.8355], ["O", 0.3587, 0.5671, 0.788], ["Sc", 0.1135, 0.1748, 0.8187], ["Sc", 0.6866, 0.1566, 0.6912], ["O", 0.5614, 0.594, 0.8965], ["O", 0.1519, 0.2794, 0.7158], ["O", 0.3112, 0.1378, 0.7407], ["O", 0.8288, 0.1569, 0.9647], ["O", 0.8578, 0.6771, 0.6133], ["Sc", 0.9593, 0.3085, 0.9415], ["Sc", 0.6379, 0.9247, 0.7443], ["N", 0.164, 0.6936, 0.783], ["La", 0.7264, 0.7001, 0.6455], ["O", 0.5027, 0.7153, 0.737], ["Sc", 0.3257, 0.6932, 0.7591], ["O", 0.569, 0.2432, 0.676], ["N", 0.8887, 0.4182, 0.7372], ["O", 0.1313, 0.0551, 0.6785], ["La", 0.5887, 0.6626, 0.9407], ["Sc", 0.0511, 0.277, 0.8747], ["La", 0.584, 0.2876, 0.6311], ["O", 0.8951, 0.6343, 0.8509], ["La", 0.669, 0.4949, 0.8712], ["O", 0.1999, 0.0529, 0.9146], ["Sc", 0.1792, 0.8734, 0.8141], ["N", 0.6078, 0.9213, 0.8583], ["N", 0.6879, 0.3403, 0.7868], ["La", 0.6719, 0.1631, 0.8769], ["N", 0.3518, 0.1426, 0.6204], ["La", 0.3689, 0.2375, 0.6993], ["N", 0.8209, 0.6323, 0.7555], ["N", 0.9628, 0.4849, 0.9572], ["La", 0.8415, 0.237, 0.7719], ["O", 0.6443, 0.8149, 0.6159], ["O", 0.6743, 0.8685, 0.9639], ["La", 0.3854, 0.7737, 0.6929], ["La", 0.9325, 0.0619, 0.6992], ["La", 0.8112, 0.9248, 0.8728], ["N", 0.8848, 0.1175, 0.6136], ["La", 0.2862, 0.3408, 0.7583], ["O", 0.0058, 0.0219, 0.9598], ["Sc", 0.0529, 0.6341, 0.8697], ["O", 0.3378, 0.6679, 0.8996], ["O", 0.1984, 0.6159, 0.7273], ["N", 0.8965, 0.1522, 0.9062], ["O", 0.3678, 0.2957, 0.8008], ["N", 0.8656, 0.2142, 0.6708], ["La", 0.0029, 0.8217, 0.9345], ["O", 0.4261, 0.8991, 0.7396], ["La", 0.3213, 0.146, 0.8717], ["Sc", 0.3399, 0.9334, 0.6315], ["La", 0.347, 0.5434, 0.6364], ["O", 0.0331, 0.4449, 0.8636], ["Sc", 0.1801, 0.2053, 0.9366], ["O", 0.209, 0.8465, 0.9606], ["Sc", 0.0296, 0.6324, 0.7476], ["O", 0.3806, 0.6208, 0.8438], ["O", 0.3193, 0.201, 0.9623], ["N", 0.9008, 0.4217, 0.6135], ["Sc", 0.9806, 0.3122, 0.6344], ["O", 0.5004, 0.6273, 0.6746], ["N", 0.1447, 0.3496, 0.9576], ["O", 0.1351, 0.5058, 0.6598], ["O", 0.7554, 0.1121, 0.7269], ["O", 0.6749, 0.977, 0.7825], ["N", 0.0721, 0.2826, 0.7879], ["Sc", 0.762, 0.4396, 0.9432], ["O", 0.223, 0.3263, 0.8992], ["Sc", 0.498, 0.2136, 0.8058], ["N", 0.7757, 0.6291, 0.9577], ["Sc", 0.9397, 0.8425, 0.7557], ["O", 0.5872, 0.9662, 0.6755], ["La", 0.1558, 0.5105, 0.8161], ["O", 0.6284, 0.6262, 0.8225], ["N", 0.1746, 0.3213, 0.6204], ["La", 0.8126, 0.6029, 0.8044], ["Sc", 0.833, 0.0081, 0.9409], ["O", 0.0672, 0.6952, 0.9074], ["N", 0.249, 0.8471, 0.6686], ["O", 0.2219, 0.7762, 0.8476], ["O", 0.2042, 0.3465, 0.8413], ["La", 0.2037, 0.6357, 0.9389], ["La", 0.036, 0.6451, 0.6386], ["O", 0.354, 0.01, 0.7936], ["Sc", 0.2914, 0.9609, 0.7533], ["N", 0.6113, 0.263, 0.9616], ["La", 0.563, 0.8034, 0.8161], ["O", 0.8397, 0.9318, 0.6597], ["Sc", 0.4, 0.8327, 0.8737], ["N", 0.0961, 0.8406, 0.7328], ["O", 0.9981, 0.8475, 0.7953], ["N", 0.5214, 0.4177, 0.7284], ["N", 0.4481, 0.0224, 0.8933], ["O", 0.8071, 0.8884, 0.7335], ["La", 0.1073, 0.0835, 0.6317], ["O", 0.442, 0.3982, 0.8593], ["Sc", 0.0966, 0.8603, 0.6902], ["Sc", 0.7024, 0.4196, 0.7474], ["Sc", 0.7199, 0.9992, 0.6393], ["O", 0.9209, 0.7059, 0.6729], ["O", 0.7202, 0.378, 0.9033]]}, "definitions": "The barrier for holes is the channel's valence edge less the insulator's, and that for electrons is the insulator's conduction edge less the channel's. By our own rule, the glass's valence edge passes over one filled level for every 20 anions, which in oxides usually puts it 0.2 to 0.7 eV under the highest, and with nitrogen can put it further. Its conduction edge passes over up to as many empty levels that are spread over fewer than ten atoms.", "run_times": ["r²SCAN and HSE06 on the channel's crystal (4 atoms): 11 s on 16 vCPUs (Intel Xeon).", "melt, quench and vibrations of the glass with PET-MAD, 6 runs (97 atoms): 1,672 to 2,139 s each on 4 vCPUs (AMD EPYC).", "r²SCAN relaxation of the glass in the DFT code, 6 runs (97 atoms): 268 to 889 s each on 16 vCPUs (AMD EPYC).", "levels of the glass in the DFT code, once with HSE06 and twice with dielectric-dependent PBE0, 6 runs (97 atoms): 283 to 752 s each on 16 vCPUs (AMD EPYC).", "melt and quench of the insulator on the channel with PET-MAD, 10 runs (282 atoms): 1,044 to 1,842 s each on 16 vCPUs (AMD EPYC, Intel Xeon).", "r²SCAN relaxation of the stack in the DFT code, 10 runs (372 atoms): 539 to 1,372 s each on 16 vCPUs (AMD EPYC, Intel Xeon)."]}